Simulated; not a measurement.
{"formula": "La2Cu3Zn2", "space_group": "Cmcm", "property": "orbital make-up of the electronic states", "method": {"name": "r²SCAN, with Löwdin's projections of the states", "program": "our DFT code", "known_error": "In our tests on 61 crystals, our DFT code and VASP agreed within 0.05 eV on a centre and 1 point on a share nine times in ten, but another choice of orbitals often changes a share by 10 to 60% of itself, and typically moves a centre by 0.1 eV, or by 0.3 for an early metal's d and 0.7 for a metal's p."}, "notes": ["Our DFT code projects the states on free atoms' orbitals, made orthogonal by Löwdin's method, and our own script averages over energy, so counts and shares are approximate.", "A shell's centre is the mean energy of the middle 80% of its filled states, over all its element's atoms, and its marks are the means around their 10% and 90% points. Its count includes its share of the bonds, so a formally empty shell has one too.", "In our tests against measurement (in arXiv:1505.05245 and arXiv:2007.11150), r²SCAN put the d states of Zn and Cd 1.6 to 3.2 eV too high.", "Energies are from the Fermi level, and states are counted down to −12 eV, or −17 for La 5d and Zn 3d. A shell may have gaps between its marks, so its centre is a mean and needn't be a level. Weight in a distant band can pull a mark far out, and the centre too.", "Densities of states are of both spins, and are converged to about 5%, except beside narrow peaks and in dips. Those at the Fermi level are averaged over about 0.1 eV, so beside a steep edge they take in its tail.", "The rest of the states lies in shells that aren't named, such as most elements' outer s, or in no orbital, as between the atoms. Most metals' empty p shells aren't projected on, so their neighbours' counts and shares take in part of that weight.", "The d shell of La is wide enough to take in part of the neighbours' states, so its weight in the filled states and at the Fermi level can be too high.", "The f shell of La is empty in the free atom, so its count is mixed in from other states, and its weight in the filled states and at the Fermi level depends much on the projection."], "structure": {"cell": {"a": 4.213, "b": 18.248, "c": 7.214}, "sites": [["La", "4c", 0, 0.0652, 0.25], ["La", "4c", 0, 0.8482, 0.25], ["Cu", "4c", 0, 0.2292, 0.25], ["Cu", "8f", 0, 0.4419, 0.0755], ["Zn", "8f", 0, 0.3071, 0.5637]], "relaxed_in": "r²SCAN", "starting_structure": "a calculated one from the Alexandria database"}, "values": {"filled_shells": {"La 5d": {"electrons_per_atom": 2.6, "centre_eV": -2.25, "lower_mark_eV": -5.1, "upper_mark_eV": -0.2}, "La 4f": {"electrons_per_atom": 0.2, "centre_eV": -1.65, "lower_mark_eV": -4.1, "upper_mark_eV": -0.2}, "Cu 3d": {"electrons_per_atom": 9.7, "centre_eV": -3.29, "lower_mark_eV": -3.9, "upper_mark_eV": -2.6}, "Zn 3d": {"electrons_per_atom": 9.9, "centre_eV": -7.37, "lower_mark_eV": -7.6, "upper_mark_eV": -7.1}}, "states_at_the_fermi_level_per_eV_per_atom": 0.64, "mean_states_per_eV_per_atom_in_ranges_from_the_fermi_level": {"−1.5 to 0 eV": 0.47, "−0.3 to 0 eV": 0.59, "0 to 0.3 eV": 0.63, "0 to 1.5 eV": 0.72}, "shares_at_the_fermi_level_percent": {"La 5d": 54, "La 4f": 6, "Cu 3d": 6, "the rest": 35}, "states_at_the_fermi_level_per_eV_per_atom_of_its_element": {"La 5d": 1.2, "La 4f": 0.12, "Cu 3d": 0.083, "Zn 3d": 0.009}}, "ground_state": {"method": "r²SCAN", "program": "our DFT code", "energy_above_hull_meV_per_atom": 33, "magnetic_order": "none"}, "notes_on_the_results": {"notes": ["Within 1.5 eV of the Fermi level the density of states, per eV and atom and averaged over about 0.1 eV, is highest (0.85) at +0.50 eV. Within 1.5 eV of the Fermi level it is lowest (0.32) at the lower end of that range."]}, "run_times": {"this_property": ["Our DFT code, r²SCAN single point with density of states (14 atoms, 405 k-points, 2,304-point k-mesh for the density of states): 79 s on 16 vCPUs (AMD EPYC)."]}}